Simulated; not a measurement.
{"formula": "CaYAg4", "space_group": "Cmmm", "property": "optical response and colour of a metal", "method": {"name": "r²SCAN", "program": "dft", "known_error": "In our tests on 21 metals, its reflectance near 633 nm missed the measured one by 4 percentage points in the median, but by 19 to 28 in copper, TiN and AuAl₂, and in an earlier test by 38 in VN."}, "notes": ["The spectrum is that of independent particles, without local fields or spin–orbit coupling. The free electrons' damping isn't calculated, but taken as 0.1 eV. The transitions between bands are smeared by 0.1 eV, and their lifetimes, which would smooth peaks and dips, are left out.", "A reflectance is a flat surface's at normal incidence, and the colour is that of its mirror reflection in daylight. They and ε are means over polarisations. The film is free-standing and has that mean ε, and the sunlight is AM1.5G. The sphere is far smaller than the wavelength, and a value for a range is a mean over photon energy. The dip is the lowest clear local minimum from 390 to 750 nm, and its place is only rough.", "r²SCAN puts the filled d bands of Ag too high, so any transitions from them begin too low, in a true metal by some tenths of an eV.", "The lowest plasmon is taken as the first energy at which ε₁ rises through zero with an ε₂ under 2, or under 5 if that zero is sharp. The strongest peak of energy loss can lie far higher. Over 8 eV ε₁ often grazes zero, so the plasmon can be many eV wide, and another zero could have counted. Its energy hasn't been tested against measurement."], "structure": {"cell": {"a": 5.247, "b": 9.339, "c": 5.249}, "sites": [["Ca", "2a", 0, 0, 0], ["Y", "2c", 0.5, 0, 0.5], ["Ag", "4i", 0, 0.327, 0], ["Ag", "4j", 0, 0.1737, 0.5]], "relaxed_in": "r²SCAN", "starting_structure": "a calculated one from the Alexandria database"}, "values": {"unscreened_plasma_energy_of_free_electrons_eV": 4.69, "least_unscreened_plasma_energy_over_polarisations_eV": 4.55, "polarisation_of_plasmon_and_onset": "none, as they are those of the mean ε", "lowest_plasmon_eV": 10.45, "interband_onset_eV": null, "reflectance_percent": {"450 nm": 51, "550 nm": 49, "633 nm": 45, "650 nm": 46}, "permittivity_at_633_nm": {"ε1": 0.29, "ε2": 12}, "dip_in_reflectance": {"wavelength_nm": 630, "reflectance_percent": 45}, "interband_ε2": {"0.5 eV": 18, "0.75 eV": 16, "1 eV": 15, "1.25 eV": 20, "1.5 eV": 20, "2 eV": 13, "3 eV": 7.6, "5 eV": 4.8}, "colour_CIELAB": {"L*": 75, "a*": -3, "b*": -1, "C*": 3}, "sunlight_absorbed_by_an_opaque_piece_percent": 45, "daylight_through_a_10_nm_film_percent": 32, "width_of_hyperbolic_range_eV": 0.0, "absorption_of_a_small_sphere_in_water_um2_per_um3": {"400 to 700 nm": 24, "700 to 1350 nm": 7.9}, "mean_interband_ε2_from_800_to_2500_nm": 18}, "ground_state": {"method": "r²SCAN", "program": "dft", "energy_above_hull_meV_per_atom": 41, "magnetic_order": "none"}, "notes_on_the_results": {"notes": ["The free electrons' plasma energy is 4.69 eV (4.7 along a, 4.8 along b and 4.5 along c). The mean ε₁ first rises through zero at 1.16 eV, but with an ε₂ of 18 that is too damped to count as a plasmon. The lowest zero that is sharp, or has little loss, is the plasmon at 10.45 eV.", "Up to 8 eV, the mean ε₂ of the transitions between bands has local peaks of 24 at 1.4 eV and 5.2 at 6.8 eV. It is already over 1 at 0.3 eV, the lowest energy that is looked at, so no onset is given. A clear window, in which it stays under 1 just above the plasmon, is looked for only where the plasmon lies under 5 eV.", "At 633 nm, by axis, ε is −0.59 + 13i along a, 0.74 + 10i along b and 0.72 + 13i along c. Depending on the polarisation, it reflects 47% along a, 42% along b and 46% along c, a contrast of 6 points by the unrounded values.", "The absorption of a small sphere of it in water has no strong, clear peak between 0.5 and 5 eV, but rises to 98 μm² per μm³ by 5 eV. The sphere's plasmon needs ε₁ near −3.5 and a small ε₂.", "From 1.91 eV to 2.49 eV, ε₁ is negative for one polarisation and positive for another, and that is the widest of several such stretches. But to count as hyperbolic it has to be larger in size than ε₂ in both, and no such range is 0.05 eV wide. Within that stretch it comes nearest at 2.17 eV, where ε is −2.3 + 15i along a, 1.8 + 12i along b and −1.6 + 15i along c."]}, "run_times": {"this_property": ["r²SCAN single point with independent-particle optics (6 atoms, 560 k-points, 280-point k-mesh for the optics, 97 bands, k·p interpolation between the k-points): 57 s on 4 vCPUs (AMD EPYC)."]}}